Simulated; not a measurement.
{"material": "amorphous Ta₅₆Nb₄₄ oxide", "nominal_atomic_percent": {"Nb": 12.57, "O": 71.43, "Ta": 16.0}, "how_its_cells_were_made": "The learned potential PET-MAD-S 1.6 cooled 6 melts of about 98 atoms (starting temperature 3900 to 4200 K) at 86 to 93 K/ps, with its pressure corrected to DFT's, to 45% of their starting temperature, and then to 300 K in a few ps. VASP, in r²SCAN+rVV10 without spin, then relaxed each glass's atoms and volume at 0 K. Springs kept the hot anions from pairing. So fast a quench leaves more disorder than a real glass has, and the composition may really crystallise or unmix.", "cell": "Number 4 of 6. One cell's values scatter about the glass's.", "atoms_in_the_cell": {"Nb": 12, "O": 70, "Ta": 16}, "structure": {"method": "A learned potential's quench, last relaxed in r²SCAN+rVV10 by our DFT code.", "cubic_cell_side_angstrom": 11.246, "positions_angstrom": {"Nb": [[1.39, 0.55, 0.68], [7.06, 11.07, 4.84], [5.85, 3.27, 11.09], [5.55, 8.48, 2.27], [6.47, 0.53, 1.85], [1.72, 2.38, 3.21], [10.14, 4.61, 7.37], [3.21, 1.99, 6.56], [1.19, 6.11, 3.06], [5.69, 7.14, 8.27], [9.9, 10.64, 2.35], [6.58, 2.04, 8.08]], "O": [[8.18, 0.18, 1.45], [0.86, 10.43, 7.54], [5.34, 0.44, 9.0], [0.1, 1.93, 3.85], [4.6, 4.53, 0.41], [10.99, 7.2, 9.37], [7.27, 7.95, 1.57], [0.9, 5.91, 5.02], [1.87, 4.21, 3.38], [7.36, 6.67, 9.03], [9.27, 6.73, 0.17], [1.53, 2.37, 1.29], [9.76, 11.06, 8.57], [7.44, 0.4, 7.76], [8.24, 9.74, 6.07], [7.47, 4.31, 11.01], [2.34, 0.51, 2.61], [5.39, 3.1, 9.35], [2.36, 6.98, 7.55], [10.75, 0.57, 1.25], [10.74, 6.18, 2.44], [2.13, 10.0, 5.01], [3.98, 9.54, 2.84], [7.87, 3.39, 7.96], [3.99, 9.61, 9.43], [7.58, 1.92, 10.0], [6.72, 10.03, 3.23], [3.44, 0.11, 7.07], [1.69, 7.91, 3.18], [7.82, 1.53, 5.54], [1.45, 9.96, 1.22], [6.3, 4.72, 4.6], [4.7, 6.68, 9.71], [5.13, 2.21, 6.86], [9.08, 2.89, 3.29], [8.15, 5.4, 2.3], [2.28, 5.13, 10.03], [5.6, 10.19, 0.83], [6.45, 9.21, 8.34], [10.04, 3.28, 6.02], [0.68, 0.69, 10.07], [1.55, 1.86, 7.5], [4.55, 7.42, 1.1], [10.74, 8.58, 5.71], [9.49, 6.01, 6.37], [2.29, 5.89, 1.48], [10.63, 0.6, 6.01], [7.04, 7.25, 6.14], [0.09, 10.34, 3.62], [8.84, 7.65, 3.94], [4.5, 8.32, 7.07], [9.18, 8.22, 7.77], [6.9, 2.65, 1.62], [3.04, 0.51, 10.94], [2.92, 3.93, 6.63], [8.99, 0.1, 3.92], [0.64, 5.09, 7.64], [9.71, 3.24, 0.35], [5.68, 10.6, 5.94], [2.36, 7.6, 10.48], [3.63, 6.12, 5.0], [6.14, 1.11, 3.59], [10.31, 2.59, 8.7], [8.54, 9.08, 9.96], [5.37, 1.38, 0.36], [5.65, 7.44, 3.76], [9.81, 8.93, 1.71], [9.43, 5.07, 9.12], [2.9, 1.88, 4.76], [5.25, 5.71, 7.16]], "Ta": [[0.39, 10.17, 5.71], [8.3, 9.94, 8.18], [4.62, 10.94, 10.56], [1.5, 6.6, 9.19], [8.85, 7.8, 5.81], [4.71, 10.08, 7.62], [2.16, 9.8, 3.06], [9.06, 7.29, 9.65], [8.89, 3.25, 9.83], [8.46, 3.68, 1.74], [5.6, 6.15, 5.25], [3.48, 6.14, 0.07], [8.91, 7.18, 2.01], [9.57, 1.85, 4.89], [0.14, 0.83, 8.34], [2.31, 5.63, 6.2]]}}, "density": {"method": "The volume that VASP's r²SCAN+rVV10 gave after the learned potential's quench.", "known_error": "It was 4% from the measured density (root mean square) in 45 oxide glasses and dense films.", "g_per_cm3": 5.99}, "thermal_conductivity": {"method": "Calculated by the harmonic theory of Allen and Feldman, in r²SCAN+rVV10 without spin, by our plane-wave PAW DFT code. That relaxed the cell's atoms again at its volume, to 0.003 eV/Å, and found its force constants by perturbation theory, at 500 eV and Γ. They were interpolated to 4×4×4 wavevectors, with the long-ranged forces of the Born charges. A mode's diffusivity sums its couplings to the others by the heat flux, and we gave that sum's delta function a Gaussian's standard deviation of 1.1 meV, which is four spacings of the lower half of the modes. The modes have Bose–Einstein statistics, and the structure is frozen at every temperature. Anharmonicity, the long free paths of sound waves, any electrons' heat and a film's interfaces are left out.", "known_error": "It usually reads low, and it failed its check on films. For about 55 bulk oxide glasses at room temperature, it gave a median 0.8 of the measured value, and 0.65 to 1.1 for eight in ten. About a quarter of those were measured as diffusivities, which we multiplied by our own heat capacities. For 19 oxide and nitride films the median was 0.8 too, but that range was 0.5 to 1.6, and it predicted the changes between one laboratory's films no better than assuming none. In–Zn and In–Ga–Zn oxides read 0.45 to 0.75, and no oxide of Hf or Zr could be checked. Other temperatures are nearly unchecked, and the cold values can be much lower still, as Si₃N₄'s was at 100 K.", "at_300_k_w_per_m_k": 0.684, "along_x_y_and_z_at_300_k_w_per_m_k": [0.719, 0.614, 0.719], "by_temperature_w_per_m_k": {"100 K": 0.362, "150 K": 0.49, "200 K": 0.577, "250 K": 0.639, "300 K": 0.684, "400 K": 0.744, "500 K": 0.779, "600 K": 0.801}}, "dielectric_response": {"method": "Perturbation theory in r²SCAN+rVV10 by our DFT code, on a shifted 2×2×2 mesh, with the ions' part from the harmonic modes at Γ. One soft mode can dominate that part in a cell.", "known_error": "These weren't themselves checked against measurements. In 356 oxide cells both constants were a median 2% above those of a method in VASP, whose static constant erred by about 25% against measured oxides. That one was 1.6 to 1.8 times too high for five of nine films with much La or Zr, and only 0.4 to 0.6 of the four highest measured constants, those of Nb₂O₅, SrTa₂O₆, LaLuO₃ and a bismuth borate.", "electronic_dielectric_constant": 4.31, "static_dielectric_constant": 20.4, "mean_born_charges_e": {"Nb": 6.15, "O": -2.51, "Ta": 6.38}}, "run_times": ["r²SCAN+rVV10 relaxation, perturbation theory with a field and Allen–Feldman sums in our DFT code (98 atoms): 541 s on 16 vCPUs (AMD EPYC)."]}